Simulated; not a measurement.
{"material": "amorphous Si₀.₈Al₀.₂O₁.₃₈N₀.₃₅ on monolayer MoS₂", "family": "amorphous insulators on monolayer channels", "design": {"channel": "MoS2", "host": "Si", "guest": "Al", "share": 0.2, "nitrogen": 0.2}, "what": "one cell of amorphous Si₀.₈Al₀.₂O₁.₃₈N₀.₃₅", "formula": "Al9N15O61Si35", "method": "Quenched from the melt with the learned potential PET-MAD, which also gave the vibrations, and relaxed with its cell in r²SCAN (our DFT code). The gap with vibrations is from one snapshot, so its difference from the gap at rest is noisy. A gap is at Γ. It passes over one filled level for every 20 anions, and up to as many empty ones that are spread over fewer than ten atoms. The optical permittivity is from r²SCAN in VASP.", "check_against_measurements": {"summary": "This method failed its check, against 20 barriers for holes by photoemission on MoS₂ and WS₂ of one or more layers. A change of insulator was 1.31 eV off (root mean square), where 0.5 was allowed and predicting no change gives 1.28. The values were 1.0 eV off, and the worst, one each of TiO₂ and ZnO, 2.5 eV. Three changes of channel on silica were 0.95 eV off, against 0.57. Six conduction edges by internal photoemission were from 0.4 eV too low to 1.4 eV too high. These figures are from before hydrogen was tethered to the anions in the melt. The channel's gap, which the barrier for electrons subtracts, is unchecked, as are the density, the permittivity and the bonds.", "properties": {}}, "caveats": ["By our own rule, a cell is partly crystallised if its cations' strongest Bragg peak is over half a perfect crystal's. Glassy ones have 0.15 to 0.4 of it, and some lie between.", "The hybrid's gaps of these glasses can miss those of real films by about 2 eV either way. Silica's is 9.9 eV against a measured 8.9 (Afanas'ev and Stesmans, 2000)."], "quench_ps": 13.8, "partly_crystallised": false, "density_g_cm3": 2.448, "optical_permittivity_zz": 2.499, "gap_ev": {"r2scan": 4.556, "hse06": 5.525, "dielectric_dependent_pbe0": 7.681, "dielectric_dependent_pbe0_with_vibrations": 7.448}, "cations": {"Al": {"anions_around": 4.0, "median_bond_angstrom": 1.809}, "Si": {"anions_around": 4.0, "median_bond_angstrom": 1.637}}, "largest_force_left_ev_angstrom": 0.031, "structure_from_learned_potential": {"lattice_angstrom": [[11.795, 0.0, 0.0], [0.0, 11.795, 0.0], [0.0, 0.0, 11.795]], "sites_fractional": [["Al", 0.4964, 0.3504, 0.647], ["N", 0.2039, 0.7815, 0.1269], ["Al", 0.8683, 0.895, 0.5301], ["O", 0.4485, 0.2883, 0.766], ["O", 0.3846, 0.6078, 0.5744], ["O", 0.6829, 0.1196, 0.4216], ["O", 0.1046, 0.4307, 0.3137], ["Si", 0.683, 0.7149, 0.2174], ["O", 0.8855, 0.4149, 0.2775], ["Al", 0.5422, 0.1863, 0.4889], ["N", 0.8001, 0.1406, 0.6172], ["O", 0.439, 0.3158, 0.5133], ["N", 0.4376, 0.3422, 0.9945], ["N", 0.5224, 0.7007, 0.7513], ["Si", 0.0467, 0.0113, 0.3861], ["O", 0.9048, 0.1229, 0.8143], ["O", 0.7276, 0.8659, 0.5343], ["O", 0.0553, 0.1152, 0.2973], ["O", 0.9083, 0.9468, 0.687], ["O", 0.304, 0.97, 0.8722], ["O", 0.9183, 0.524, 0.7795], ["O", 0.6398, 0.8114, 0.1123], ["O", 0.6166, 0.2602, 0.6075], ["O", 0.2298, 0.465, 0.5064], ["O", 0.21, 0.5872, 0.7083], ["Al", 0.6909, 0.9693, 0.1241], ["Si", 0.0077, 0.42, 0.2173], ["O", 0.6947, 0.7971, 0.3248], ["Al", 0.083, 0.7686, 0.563], ["Si", 0.7177, 0.2276, 0.6957], ["Si", 0.8159, 0.1358, 0.4703], ["O", 0.1156, 0.2825, 0.4843], ["Si", 0.1854, 0.3207, 0.8397], ["O", 0.028, 0.1506, 0.6359], ["O", 0.9463, 0.7449, 0.7828], ["O", 0.9972, 0.54, 0.1457], ["Si", 0.4249, 0.3314, 0.3725], ["Si", 0.0953, 0.8454, 0.1825], ["O", 0.4603, 0.4565, 0.3255], ["O", 0.6847, 0.0279, 0.9914], ["O", 0.5341, 0.6584, 0.977], ["Si", 0.2985, 0.767, 0.0308], ["Si", 0.9759, 0.288, 0.9999], ["O", 0.1057, 0.0506, 0.8649], ["Si", 0.9605, 0.6284, 0.8564], ["O", 0.9656, 0.1421, 0.0166], ["N", 0.0247, 0.301, 0.1332], ["N", 0.9201, 0.9251, 0.9267], ["Si", 0.9164, 0.0895, 0.6824], ["O", 0.5553, 0.8741, 0.9024], ["Al", 0.6762, 0.5263, 0.5098], ["O", 0.0918, 0.6186, 0.8913], ["O", 0.0483, 0.9744, 0.1132], ["O", 0.521, 0.8584, 0.4619], ["Al", 0.4334, 0.9702, 0.9369], ["Si", 0.2146, 0.9681, 0.5942], ["Si", 0.2155, 0.5779, 0.8469], ["Si", 0.8738, 0.8601, 0.8014], ["Si", 0.9295, 0.901, 0.0709], ["Si", 0.6205, 0.1363, 0.9435], ["N", 0.3131, 0.6687, 0.9184], ["O", 0.9672, 0.3675, 0.6277], ["Si", 0.4817, 0.5915, 0.669], ["Si", 0.5669, 0.3712, 0.0284], ["Si", 0.7838, 0.3477, 0.3357], ["O", 0.7439, 0.8363, 0.7885], ["O", 0.3324, 0.9066, 0.563], ["O", 0.2287, 0.4446, 0.8787], ["O", 0.5638, 0.4875, 0.619], ["N", 0.5161, 0.2282, 0.3376], ["O", 0.8, 0.5093, 0.5853], ["O", 0.4666, 0.0726, 0.5257], ["N", 0.2691, 0.2081, 0.8759], ["O", 0.0593, 0.3072, 0.8954], ["N", 0.4813, 0.1162, 0.9275], ["O", 0.78, 0.3524, 0.744], ["O", 0.0759, 0.8922, 0.3125], ["O", 0.1748, 0.6739, 0.5092], ["O", 0.6005, 0.4272, 0.1492], ["Si", 0.4657, 0.9422, 0.5586], ["N", 0.9763, 0.7775, 0.1263], ["Si", 0.9793, 0.0554, 0.906], ["Si", 0.5376, 0.7911, 0.014], ["Si", 0.5839, 0.4862, 0.2716], ["O", 0.6512, 0.4286, 0.9258], ["O", 0.1474, 0.0132, 0.4803], ["Si", 0.6421, 0.7948, 0.4562], ["Si", 0.7334, 0.3219, 0.8992], ["O", 0.9523, 0.7809, 0.5112], ["O", 0.5324, 0.9308, 0.6769], ["O", 0.8549, 0.3351, 0.9618], ["O", 0.8435, 0.2665, 0.4335], ["O", 0.5861, 0.6229, 0.2415], ["O", 0.7323, 0.2502, 0.2495], ["O", 0.6549, 0.2512, 0.0237], ["O", 0.1337, 0.8726, 0.6495], ["O", 0.6308, 0.6646, 0.4962], ["Si", 0.0713, 0.2801, 0.6127], ["Si", 0.2349, 0.0757, 0.8223], ["O", 0.426, 0.5258, 0.7846], ["N", 0.9113, 0.0255, 0.4505], ["Si", 0.1847, 0.3763, 0.4112], ["N", 0.6865, 0.1999, 0.8306], ["Si", 0.451, 0.6381, 0.8651], ["O", 0.888, 0.6339, 0.9728], ["Si", 0.4122, 0.2456, 0.8945], ["Si", 0.9184, 0.6468, 0.1077], ["Si", 0.2492, 0.5828, 0.5742], ["Al", 0.0322, 0.1394, 0.1584], ["N", 0.6821, 0.4453, 0.3738], ["N", 0.4134, 0.8496, 0.0484], ["O", 0.2371, 0.0702, 0.6846], ["O", 0.2908, 0.3175, 0.3469], ["O", 0.832, 0.9523, 0.1484], ["Al", 0.5996, 0.8346, 0.7607], ["O", 0.1663, 0.317, 0.7033], ["O", 0.6178, 0.0528, 0.2157], ["Si", 0.6314, 0.164, 0.2894], ["Si", 0.869, 0.4452, 0.6796], ["O", 0.7953, 0.6524, 0.1723]]}, "structure_after_r2scan": {"lattice_angstrom": [[12.121, 0.079, -0.018], [0.079, 11.591, -0.146], [-0.018, -0.146, 11.65]], "sites_fractional": [["Al", 0.4989, 0.3509, 0.65], ["N", 0.2017, 0.7918, 0.1234], ["Al", 0.8698, 0.8867, 0.5271], ["O", 0.448, 0.2832, 0.7633], ["O", 0.3864, 0.6108, 0.5707], ["O", 0.6831, 0.1165, 0.4172], ["O", 0.105, 0.4297, 0.3207], ["Si", 0.6832, 0.7155, 0.2179], ["O", 0.8862, 0.4171, 0.2894], ["Al", 0.545, 0.1868, 0.4871], ["N", 0.7994, 0.1363, 0.6153], ["O", 0.442, 0.3175, 0.5145], ["N", 0.4408, 0.3485, 0.9921], ["N", 0.5218, 0.6996, 0.7551], ["Si", 0.044, 0.0109, 0.388], ["O", 0.9111, 0.1258, 0.8108], ["O", 0.7316, 0.8668, 0.5375], ["O", 0.0508, 0.1171, 0.302], ["O", 0.907, 0.9421, 0.6841], ["O", 0.3048, 0.97, 0.8745], ["O", 0.9276, 0.5156, 0.7786], ["O", 0.6359, 0.8095, 0.1129], ["O", 0.6192, 0.2616, 0.6069], ["O", 0.2336, 0.4625, 0.5108], ["O", 0.2121, 0.5961, 0.7045], ["Al", 0.6909, 0.9675, 0.1155], ["Si", 0.0051, 0.4214, 0.2282], ["O", 0.6963, 0.7997, 0.3277], ["Al", 0.0878, 0.768, 0.5516], ["Si", 0.7197, 0.2283, 0.6937], ["Si", 0.8131, 0.1301, 0.4675], ["O", 0.1247, 0.2768, 0.4844], ["Si", 0.1829, 0.3229, 0.844], ["O", 0.0246, 0.1455, 0.6284], ["O", 0.9365, 0.7395, 0.7805], ["O", 0.9938, 0.5413, 0.1559], ["Si", 0.4273, 0.3334, 0.3733], ["Si", 0.0907, 0.8468, 0.1806], ["O", 0.4637, 0.4603, 0.3297], ["O", 0.6867, 0.0258, 0.9826], ["O", 0.5247, 0.6536, 0.9804], ["Si", 0.2969, 0.7736, 0.0307], ["Si", 0.9743, 0.2908, 0.0039], ["O", 0.1083, 0.0515, 0.8684], ["Si", 0.9624, 0.626, 0.8555], ["O", 0.9655, 0.1434, 0.0161], ["N", 0.0189, 0.3012, 0.1405], ["N", 0.921, 0.9265, 0.9232], ["Si", 0.9159, 0.0872, 0.6771], ["O", 0.5531, 0.8718, 0.9086], ["Al", 0.6774, 0.5269, 0.515], ["O", 0.0917, 0.626, 0.8878], ["O", 0.0412, 0.9761, 0.1153], ["O", 0.5254, 0.8617, 0.464], ["Al", 0.4322, 0.9704, 0.938], ["Si", 0.2156, 0.9674, 0.5922], ["Si", 0.2134, 0.5846, 0.8439], ["Si", 0.8687, 0.8593, 0.799], ["Si", 0.927, 0.9014, 0.0687], ["Si", 0.6192, 0.1341, 0.9374], ["N", 0.3118, 0.6724, 0.9156], ["O", 0.9653, 0.3634, 0.6161], ["Si", 0.4815, 0.5931, 0.6658], ["Si", 0.5669, 0.3738, 0.027], ["Si", 0.7838, 0.3473, 0.3371], ["O", 0.7408, 0.84, 0.7894], ["O", 0.3344, 0.9113, 0.5594], ["O", 0.228, 0.45, 0.8758], ["O", 0.5653, 0.4881, 0.6181], ["N", 0.5188, 0.2286, 0.3354], ["O", 0.7993, 0.5101, 0.5886], ["O", 0.4707, 0.0768, 0.5316], ["N", 0.2702, 0.2116, 0.8788], ["O", 0.0618, 0.3138, 0.9057], ["N", 0.4828, 0.1162, 0.9259], ["O", 0.7845, 0.3503, 0.7421], ["O", 0.0725, 0.8885, 0.3141], ["O", 0.1838, 0.676, 0.4978], ["O", 0.5998, 0.4267, 0.1515], ["Si", 0.4649, 0.9446, 0.562], ["N", 0.9761, 0.777, 0.1235], ["Si", 0.9827, 0.0556, 0.9027], ["Si", 0.5315, 0.7888, 0.0188], ["Si", 0.5847, 0.4869, 0.2761], ["O", 0.6531, 0.4307, 0.9281], ["O", 0.1458, 0.0115, 0.4798], ["Si", 0.6441, 0.7977, 0.4595], ["Si", 0.7338, 0.3194, 0.9061], ["O", 0.9566, 0.7728, 0.5087], ["O", 0.5272, 0.9293, 0.6831], ["O", 0.8544, 0.335, 0.9646], ["O", 0.8401, 0.2621, 0.4331], ["O", 0.5889, 0.6248, 0.2448], ["O", 0.7329, 0.2491, 0.2469], ["O", 0.6535, 0.251, 0.0225], ["O", 0.1388, 0.8693, 0.6453], ["O", 0.6313, 0.6671, 0.5012], ["Si", 0.0699, 0.2757, 0.6096], ["Si", 0.2343, 0.0762, 0.8256], ["O", 0.4239, 0.5234, 0.7777], ["N", 0.9101, 0.0194, 0.4489], ["Si", 0.1894, 0.3731, 0.4129], ["N", 0.688, 0.1993, 0.8285], ["Si", 0.4466, 0.6364, 0.864], ["O", 0.8914, 0.6263, 0.973], ["Si", 0.4122, 0.2471, 0.8933], ["Si", 0.9169, 0.646, 0.1099], ["Si", 0.2544, 0.5871, 0.5706], ["Al", 0.0267, 0.1396, 0.162], ["N", 0.6823, 0.4453, 0.3759], ["N", 0.4109, 0.8521, 0.052], ["O", 0.234, 0.0713, 0.6862], ["O", 0.2964, 0.3191, 0.3462], ["O", 0.8274, 0.9493, 0.1447], ["Al", 0.599, 0.8341, 0.7652], ["O", 0.156, 0.3138, 0.7077], ["O", 0.6167, 0.0524, 0.2076], ["Si", 0.6328, 0.1646, 0.2855], ["Si", 0.871, 0.4408, 0.6772], ["O", 0.7945, 0.6552, 0.1705]]}, "run_times": ["r²SCAN and HSE06 on the channel in our DFT code, 2 runs (3 to 12 atoms): 8 to 30 s each on 16 vCPUs (AMD EPYC, Intel Xeon).", "melt, quench and vibrations of the glass with PET-MAD, 6 runs (120 atoms): 2,501 to 3,074 s each on 4 vCPUs (AMD EPYC).", "r²SCAN relaxation of the glass in our DFT code, 6 runs (120 atoms): 108 to 483 s each on 16 vCPUs (AMD EPYC, Intel Xeon).", "levels of the glass in our DFT code, once with HSE06 and twice with dielectric-dependent PBE0, 6 runs (120 atoms): 172 to 740 s each on 16 vCPUs (AMD EPYC, Intel Xeon).", "melt and quench of the film with PET-MAD, 16 runs (148 atoms): 1,527 to 3,148 s each on 4 vCPUs (AMD EPYC, Intel Xeon).", "relaxation of the sheet on the film with PET-MAD and D3, 16 runs (184 atoms): 386 to 922 s each on 4 vCPUs (AMD EPYC, Intel Xeon).", "r²SCAN+rVV10 relaxation of the stack in our DFT code, 16 runs (184 atoms): 56 to 193 s each on 16 vCPUs (AMD EPYC, Intel Xeon)."]}